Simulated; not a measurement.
{"material": "amorphous SiO₂/largely crystalline HfO₂ with an oxide layer of 75% La and 25% P", "family": "dipole layers between amorphous silica and largely crystalline hafnia", "design": {"dopant": "La", "codopant": "P", "share": 25}, "added_cations_1e14_per_cm2": {"La": 5.44, "P": 1.81}, "method": "Learned potentials made this structure. NEP89 quenched the two films, and PET-MAD relaxed them, and then, with every mass set to 25 u, melted the middle of the stack at 5000 K, held it at 3200 K for 4.5 ps, cooled it to 1400 K in 9 ps and then to 100 K, and relaxed it. r²SCAN at 500 eV (PAW, Γ point, dipole correction) then relaxed it for up to 12 steps, towards 0.12 eV/Å. Atoms tagged 0 stayed where the potentials put them, and those tagged 2 moved as one body. The undoped stacks' and crystalline oxides' values were calculated beforehand in the DFT code, with the same PAW files. A threshold shift is the vacuum step of a blank, which is the same stack with a layer of HfO₂, less this stack's. In trials with P alone, no chain of bonds joined the silica to the hafnia in 3 of 16 cells. The shift of such a cell is that of two separate faces with the oxide between them, and not of a bonded gate stack.", "check_against_measurements": "This method missed its check: for six elements, differences between mean shifts were 0.32 V off, where 0.25 was allowed and predicting no change gives 0.44. That supports a large change's direction, and not its size. The other quantities are unchecked. No measured shift was compared for P.", "limits": "There is no silicon channel, gate metal or fixed charge, and the layer was put at the interface by hand. The potentials have no explicit long-range electrostatics. PET-MAD's energies favour large dipoles more than r²SCAN's do, so it probably exaggerates differences between layers. The slab's free faces can set its gap. The melt's height is fixed by an assumed volume for each oxide, which the added thickness mostly repeats.", "note": "This is one small glass. Its step scatters from glass to glass by 0.6 to 1.2 V, depending on the layer, so only the mean of many is a prediction. A state's shares are as the DFT code divides it among the atoms, and another division would give other shares.", "zero_of_the_shifts": "The blank only adds HfO₂ to HfO₂, which should shift nothing, yet its vacuum step lies 0.26 ± 0.05 V from that of the stack with no layer, for an unknown cause. So the zero of these shifts is unsure by about that much, and those from the blank were mostly more negative than the measured ones.", "threshold_shift_of_all_cells_V": {"mean": -0.515, "standard_error": 0.074, "cells": 128, "mean_from_the_stack_with_no_layer": -0.25}, "r2SCAN": {"vacuum_step_hafnia_less_silica_eV": -1.09, "slab_gap_eV": 4.22, "highest_filled_state_shares": {"O": 0.95, "Si": 0.0, "Hf": 0.05, "La": 0.0, "P": 0.0}, "lowest_empty_state_shares": {"O": 0.37, "Si": 0.0, "Hf": 0.23, "La": 0.38, "P": 0.0}, "threshold_shift_V": -0.199, "largest_force_left_eV_per_angstrom": 0.76, "dopants": {"La": {"effective_coordination_number": 5.34, "oxygen_bond_angstrom": 2.42, "share_of_its_oxygens_on_Si": 0.3, "share_of_its_oxygens_on_Hf": 0.56}, "P": {"effective_coordination_number": 3.96, "oxygen_bond_angstrom": 1.543, "share_of_its_oxygens_on_Si": 0.12, "share_of_its_oxygens_on_Hf": 0.38}}, "Si_O_Si_bridges": 44, "oxygens_on_one_Si": 8, "O_O_bonds": 0}, "structure_from_the_learned_potentials": {"cell_angstrom": [10.5, 10.5, 30.0], "elements": "O O O Si O Si Si Si Si O O O Si O O Si O O Si O Si O O Si O Si O Si O Si O O O O O Si O O Si O Si O O O O O O Si O O O O O O O Si O Si Si Si Si O Si O O O O O Si O O O O Hf O Hf Hf O O O O O O O O O Hf Hf O O O Hf O Hf O O O O Hf O Hf O O O Hf O Hf Hf O O O O Hf Hf Hf O Hf Hf O Hf O O O Hf Hf Hf O O O Hf O Hf O O O O O O O O Hf O O O La La O O O O La O La O O O P O O La O P La O O O", "tags": "1010011110010111110000110000100011111101010100100001000111101011010101002212212212222111212111222221221121112122122111121111221212211121211112221111111111111111111111", "positions_angstrom": [[2.746, 4.833, 10.552], [8.64, 5.703, 7.746], [2.011, 9.734, 9.358], [5.654, 4.928, 6.936], [6.681, 10.021, 9.046], [5.995, 0.957, 9.312], [9.78, 5.899, 12.966], [2.168, 9.601, 13.454], [1.56, 4.754, 9.468], [6.353, 4.644, 8.382], [8.553, 8.902, 7.628], [9.189, 7.257, 12.34], [1.719, 0.686, 8.727], [9.009, 10.305, 9.984], [6.136, 3.809, 11.985], [0.629, 2.596, 10.997], [4.54, 0.885, 10.085], [1.297, 2.796, 12.442], [2.967, 1.622, 6.158], [2.766, 3.223, 5.847], [8.082, 9.222, 9.125], [2.188, 3.916, 8.216], [7.867, 8.03, 10.197], [1.98, 6.79, 12.25], [8.873, 7.211, 5.599], [7.969, 4.474, 8.593], [9.904, 9.843, 5.587], [2.728, 4.519, 6.8], [10.063, 6.006, 14.576], [0.227, 0.651, 6.128], [0.451, 7.987, 6.968], [4.494, 1.259, 5.664], [8.717, 4.664, 12.698], [9.636, 1.973, 11.355], [8.132, 4.509, 10.186], [2.779, 8.332, 9.587], [1.453, 1.594, 10.027], [6.84, 6.26, 11.754], [8.563, 2.838, 6.205], [3.137, 6.073, 13.119], [8.208, 5.837, 6.175], [7.142, 1.684, 10.236], [2.876, 1.287, 7.752], [6.223, 0.24, 14.462], [8.455, 3.114, 7.819], [5.592, 3.574, 6.071], [1.102, 0.222, 13.932], [9.53, 8.482, 6.414], [0.432, 0.506, 7.743], [6.58, 5.996, 6.128], [1.726, 0.815, 5.466], [2.14, 7.453, 10.777], [4.114, 5.325, 7.062], [0.811, 6.047, 8.754], [7.326, 1.817, 5.79], [7.727, 7.596, 11.764], [5.549, 10.26, 12.004], [6.734, 10.153, 13.039], [4.246, 10.127, 11.11], [1.43, 6.865, 7.502], [8.429, 0.988, 10.94], [1.761, 5.754, 6.351], [7.385, 4.717, 11.639], [0.332, 3.903, 10.104], [8.563, 4.352, 5.519], [2.98, 10.119, 12.124], [5.712, 1.647, 7.903], [4.232, 8.784, 10.183], [5.797, 2.002, 6.332], [7.149, 8.606, 12.908], [2.737, 7.598, 8.133], [9.898, 2.016, 5.824], [8.29, 3.046, 22.721], [9.763, 10.045, 24.106], [0.704, 3.374, 18.428], [9.765, 3.046, 24.106], [1.926, 8.295, 23.002], [7.336, 8.088, 20.787], [0.559, 4.794, 24.473], [3.039, 6.545, 22.718], [8.02, 0.536, 12.497], [5.76, 6.547, 22.524], [8.618, 1.297, 24.534], [3.367, 4.796, 24.532], [8.288, 6.549, 22.722], [1.849, 1.37, 20.816], [4.2, 8.743, 18.442], [2.736, 6.579, 20.129], [0.558, 8.296, 24.476], [4.42, 0.884, 16.15], [5.759, 10.046, 22.525], [7.192, 10.037, 19.8], [5.645, 2.868, 19.104], [8.915, 7.121, 19.523], [0.513, 3.045, 22.518], [5.807, 1.295, 24.481], [3.041, 3.046, 22.717], [8.619, 8.298, 24.534], [4.513, 3.044, 24.108], [4.452, 7.771, 20.169], [7.176, 1.297, 23.01], [3.366, 1.296, 24.531], [2.994, 9.232, 14.811], [9.457, 3.27, 15.978], [7.178, 4.796, 23.008], [8.267, 8.672, 15.882], [5.92, 6.384, 20.432], [1.167, 10.087, 20.006], [0.51, 10.044, 22.519], [7.991, 3.517, 18.097], [0.511, 6.546, 22.519], [8.62, 4.798, 24.533], [7.062, 7.474, 16.847], [7.174, 8.297, 23.011], [1.928, 4.794, 23.002], [2.671, 9.988, 18.632], [0.17, 3.737, 20.478], [9.465, 9.483, 17.255], [7.105, 4.771, 20.925], [4.51, 10.045, 24.109], [1.953, 4.696, 20.802], [9.344, 6.651, 17.629], [9.728, 5.382, 20.183], [9.31, 5.216, 16.227], [1.927, 1.296, 23.002], [9.764, 6.546, 24.105], [8.174, 0.584, 18.319], [5.808, 4.795, 24.478], [7.351, 5.618, 15.999], [4.511, 6.544, 24.108], [5.762, 3.045, 22.524], [9.477, 2.021, 17.724], [5.143, 7.978, 16.855], [9.375, 2.378, 19.944], [3.366, 8.296, 24.53], [10.054, 8.774, 19.487], [0.558, 1.296, 24.473], [7.131, 1.242, 20.895], [6.862, 6.288, 18.682], [9.755, 0.7, 16.117], [7.419, 3.02, 20.011], [3.038, 10.046, 22.718], [8.287, 10.047, 22.721], [5.806, 8.296, 24.483], [5.894, 4.014, 17.141], [3.816, 3.884, 12.308], [1.904, 8.289, 20.841], [3.105, 3.859, 17.846], [7.807, 8.614, 18.368], [6.216, 2.507, 15.492], [2.013, 7.212, 15.674], [5.438, 10.127, 19.129], [3.737, 2.915, 20.267], [0.715, 5.754, 12.261], [4.343, 5.219, 20.158], [1.131, 5.084, 16.676], [1.702, 3.771, 17.248], [4.371, 1.964, 13.858], [2.745, 7.116, 18.261], [2.05, 0.332, 16.387], [0.744, 8.766, 16.559], [5.239, 1.424, 14.984], [10.074, 1.917, 14.048], [1.491, 8.111, 13.163], [1.598, 2.671, 16.192], [0.349, 0.543, 18.381]]}, "structure_after_r2SCAN": {"cell_angstrom": [10.5, 10.5, 30.0], "elements": "O O O Si O Si Si Si Si O O O Si O O Si O O Si O Si O O Si O Si O Si O Si O O O O O Si O O Si O Si O O O O O O Si O O O O O O O Si O Si Si Si Si O Si O O O O O Si O O O O Hf O Hf Hf O O O O O O O O O Hf Hf O O O Hf O Hf O O O O Hf O Hf O O O Hf O Hf Hf O O O O Hf Hf Hf O Hf Hf O Hf O O O Hf Hf Hf O O O Hf O Hf O O O O O O O O Hf O O O La La O O O O La O La O O O P O O La O P La O O O", "tags": "1010011110010111110000110000100011111101010100100001000111101011010101002212212212222111212111222221221121112122122111121111221212211121211112221111111111111111111111", "positions_angstrom": [[2.77, 4.773, 10.55], [8.64, 5.703, 7.746], [2.011, 9.724, 9.332], [5.654, 4.928, 6.936], [6.681, 10.021, 9.046], [6.065, 0.99, 9.296], [9.892, 5.897, 12.872], [2.275, 9.63, 13.241], [1.577, 4.765, 9.461], [6.353, 4.644, 8.382], [8.553, 8.902, 7.628], [9.261, 7.234, 12.238], [1.719, 0.686, 8.727], [9.055, 10.28, 9.936], [6.205, 3.766, 12.075], [0.674, 2.624, 10.921], [4.644, 0.969, 10.109], [1.363, 2.851, 12.349], [2.967, 1.622, 6.158], [2.766, 3.223, 5.847], [8.082, 9.222, 9.125], [2.188, 3.916, 8.216], [7.847, 8.019, 10.172], [2.074, 6.756, 12.172], [8.873, 7.211, 5.599], [7.969, 4.474, 8.593], [9.904, 9.843, 5.587], [2.728, 4.519, 6.8], [10.287, 6.037, 14.432], [0.227, 0.651, 6.128], [0.451, 7.987, 6.968], [4.494, 1.259, 5.664], [8.824, 4.646, 12.647], [9.701, 1.967, 11.264], [8.128, 4.478, 10.184], [2.859, 8.367, 9.541], [1.512, 1.602, 10.013], [6.882, 6.222, 11.763], [8.563, 2.838, 6.205], [3.168, 6.006, 13.109], [8.208, 5.837, 6.175], [7.24, 1.714, 10.172], [2.876, 1.287, 7.752], [6.44, 0.217, 14.426], [8.455, 3.114, 7.819], [5.592, 3.574, 6.071], [1.213, 0.246, 13.686], [9.53, 8.482, 6.414], [0.432, 0.506, 7.743], [6.58, 5.996, 6.128], [1.726, 0.815, 5.466], [2.36, 7.415, 10.728], [4.114, 5.325, 7.062], [0.811, 6.047, 8.754], [7.326, 1.817, 5.79], [7.776, 7.552, 11.731], [5.615, 10.2, 11.992], [6.838, 10.106, 12.988], [4.363, 10.142, 11.02], [1.43, 6.865, 7.502], [8.499, 0.976, 10.873], [1.761, 5.754, 6.351], [7.436, 4.685, 11.664], [0.326, 3.909, 10.036], [8.563, 4.352, 5.519], [3.026, 10.148, 11.898], [5.712, 1.647, 7.903], [4.339, 8.861, 10.017], [5.797, 2.002, 6.332], [7.231, 8.559, 12.886], [2.737, 7.598, 8.133], [9.898, 2.016, 5.824], [8.83, 3.381, 22.274], [10.304, 10.38, 23.659], [1.375, 3.43, 18.085], [10.306, 3.38, 23.659], [2.466, 8.63, 22.556], [7.804, 8.404, 20.4], [1.1, 5.128, 24.027], [3.58, 6.88, 22.271], [8.089, 0.505, 12.404], [6.3, 6.882, 22.078], [9.158, 1.632, 24.088], [3.907, 5.13, 24.086], [8.828, 6.884, 22.275], [2.352, 1.714, 20.389], [4.732, 9.249, 17.845], [3.259, 6.939, 19.577], [1.099, 8.631, 24.03], [4.807, 0.589, 16.27], [6.299, 10.381, 22.078], [7.653, 10.364, 19.467], [6.206, 3.236, 18.714], [9.359, 7.353, 19.178], [1.053, 3.38, 22.071], [6.348, 1.63, 24.034], [3.582, 3.381, 22.271], [9.159, 8.633, 24.088], [5.053, 3.379, 23.661], [4.944, 8.128, 19.559], [7.717, 1.632, 22.563], [3.906, 1.631, 24.084], [3.248, 9.354, 14.512], [9.932, 3.374, 15.641], [7.718, 5.132, 22.561], [8.717, 8.98, 15.502], [6.372, 6.758, 19.984], [1.632, 10.367, 19.646], [1.05, 10.379, 22.072], [8.594, 3.969, 17.692], [1.051, 6.881, 22.072], [9.16, 5.133, 24.087], [7.547, 7.741, 16.436], [7.715, 8.632, 22.564], [2.469, 5.129, 22.556], [3.069, 10.254, 18.255], [0.767, 3.975, 20.044], [9.876, 9.687, 16.969], [7.653, 5.171, 20.491], [5.05, 10.38, 23.662], [2.492, 5.037, 20.356], [9.775, 7.002, 17.253], [10.302, 5.609, 19.685], [9.615, 5.278, 16.152], [2.468, 1.631, 22.555], [10.304, 6.881, 23.659], [8.574, 0.899, 17.958], [6.348, 5.13, 24.032], [7.746, 5.825, 15.662], [5.051, 6.879, 23.662], [6.303, 3.38, 22.077], [9.936, 2.224, 17.41], [5.642, 8.172, 16.41], [9.888, 2.681, 19.543], [3.906, 8.63, 24.084], [10.482, 9.015, 19.179], [1.099, 1.632, 24.027], [7.659, 1.614, 20.474], [7.354, 6.557, 18.281], [10.197, 0.882, 15.844], [7.968, 3.411, 19.612], [3.578, 10.381, 22.272], [8.828, 10.382, 22.275], [6.347, 8.63, 24.037], [6.253, 4.376, 16.775], [3.829, 3.812, 12.315], [2.417, 8.581, 20.41], [3.647, 4.271, 17.4], [8.21, 8.9, 18.019], [6.328, 2.465, 15.494], [2.293, 7.331, 15.476], [5.906, 10.492, 18.802], [4.266, 3.234, 19.852], [0.781, 5.774, 12.068], [4.848, 5.547, 19.689], [1.456, 5.27, 16.49], [2.228, 3.998, 16.878], [4.355, 1.724, 14.074], [3.219, 7.463, 17.723], [2.334, 0.558, 15.99], [1.126, 9.007, 16.298], [5.443, 1.298, 15.06], [10.131, 1.953, 13.828], [1.617, 8.119, 13.034], [2.214, 2.972, 15.77], [0.746, 0.753, 18.058]]}, "run_times": ["melt and quench of 2 cells with the learned potential PET-MAD, 64 runs (166 atoms): 2,518 to 6,995 s each on 4 vCPUs (AMD EPYC, Intel Xeon).", "r²SCAN relaxation, 128 runs (166 atoms): 120 to 967 s each on 16 vCPUs (AMD EPYC, Intel Xeon).", "HSE06 single point, 4 runs (166 atoms): 465 to 1,938 s each on 16 vCPUs (AMD EPYC, Intel Xeon)."]}